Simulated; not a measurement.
{"property": "XPS core-level shifts at a defect", "host": "wurtzite GaN", "formula": "GaN", "space_group": "P6_3mc", "defect": "Sn on a site of Ga next to a vacancy of N", "symbol": "Sn_Ga–v_N(0)", "charge": 0, "series": ["Core-level shifts of Sn in wurtzite GaN", "Core-level shifts of the host's atoms around a guest on a site of Ga next to a vacancy of N in wurtzite GaN"], "method": "Every value is calculated by DFT, and not measured, in the plane-wave PAW program VASP 6.6.1. The cell has 156 sites, on a lattice from r²SCAN in our DFT code, with one mean-value k-point, a cutoff of 410 eV, a finer grid for the density than usual and the PAW files Ga_d_GW, N and Sn_d. The start is the lowest state of this charge in an earlier search of many sites, shapes and spins, in r²SCAN and HSE06. Its relaxation is in the meta-GGA r²SCAN, as a closed shell. That state's bonds, charges and core levels are used to choose at most three atoms, within 5.5 Å of the defect. On that structure, r²SCAN, the screened hybrid HSE06 and the GGA PBEsol give each one's binding energy as the difference of two total energies (ΔSCF), without and with a whole core hole. Its electron leaves the cell, the valence electrons relax, and the atoms and the other core electrons are held. The hole has no spin, and there is no spin–orbit coupling. Such an energy holds a constant of the PAW file, so only its shift is given, from a reference in the same supercell. Our own code aligns each cell with the perfect one by its far atoms' core levels, and takes out the potential of a charged defect's images, as Kumagai and Oba's point charges (Phys. Rev. B 89, 195205) in the crystal's calculated static permittivity. Bader charges are from critic2, with the smooth valence density summed in the whole density's basins, so they can differ from all-electron ones. The warm-ups start from neutral atoms' density, which in a charged cell draws a harmless warning from VASP's mixer (BRMIX).", "definitions": "A positive shift is to a higher binding energy. It's that between two peaks of one sample, with one Fermi level, in the limit of few defects. A defect that moves the Fermi level also moves all the peaks together, which isn't counted. A charged defect's own potential is counted, with no screening by free carriers or by a nearby defect of the other sign. The initial-state part is from the Kohn–Sham core level in the ground state, and the screening part is the rest, which is negative where the electrons screen the hole better than at the reference. The final state is the one that an SCF with a closed shell reached, and there are no satellites, widths or intensities. Few atoms lie beside a dilute defect, so a shift doesn't show that its peak could be seen. A small v is a vacancy.", "lab_check": "This method missed its lab check, whose mark was a mean miss of 25%. On 36 shifts of a host's atom with one or two known bonds changed, r²SCAN's mean miss was 0.63 eV, or 56% of the measured shifts' mean size (59% in HSE06 and 52% in PBEsol). Of the 34 that were measured at 0.3 eV or more, it gave 33 the right sign and 1 almost no shift, but it gave the smaller shift of Si–H in silicon the wrong sign. All are lines of O, C, Si, Ge or As, so no metal's line was checked, and none was measured at a lone defect in a bulk crystal. They are of the same bond at a surface, at an interface or in a film, where its strain, screening and charge differ. Our shift was too large in 13 of the 14 where our defect was charged (mostly O–H), and too small in 15 of the 22 where it was neutral. On 6 shifts between two forms of a guest, mostly in heavily doped or implanted samples, r²SCAN's mean miss was 2.55 eV (89%), with every sign right. Most of that miss is from two shifts in SiO₂ between forms of opposite charge, which it made about 2.5 times too large.", "known_error": "In our tests in r²SCAN, a cell about twice as large moved 35 shifts at 16 charged defects by a mean 0.02 eV (1.5% of their mean size) and at most 0.08, and 12 shifts at 6 neutral ones by a mean 0.04 eV (6%) and at most 0.15, at a deep defect in silicon. A cutoff of 600 eV with harder PAW files for the light elements moved 20 shifts by a mean 0.01 eV (0.7%). Like atoms' core levels in the perfect cells differ by up to 0.04 eV, and mostly by under 0.01, so a shift of under 0.1 eV means little. Searching 61 defects again, with three times the random moves, found a lower state at 7 of their 183 stable charges (4%).", "notes": ["Any electrons in the empty site are counted in its neighbours' Bader charges, and can be shared out unevenly among like atoms, so only their sum is reliable."], "lines": [{"line": "Sn 3d", "atom": "Sn1", "which": "the defect's own Sn", "neighbours_in_r²SCAN": "3 N at 2.11 to 2.17 Å", "Bader_charge_in_r²SCAN_e": 1.23, "against": "the line of Sn_Ga(+1) in the same crystal", "shift_eV": {"r²SCAN": -1.26, "HSE06": -1.27, "PBEsol": -1.23}, "agreement_between_methods": "The three methods agree on the sign. They span 0.04 eV, or 3% of their mean size.", "parts_in_r²SCAN_eV": {"initial_state": -0.88, "screening": -0.38}, "alignment_and_images_included_in_r²SCAN_eV": -0.37, "reference_sites_in_r²SCAN": [{"neighbours": "4 N at 2.04 to 2.05 Å", "Bader_charge_e": 2.0}]}, {"line": "N 1s", "atom": "N7", "which": "the N whose bonds the defect changes most, or one of several such, which is on or near a site of its own, 2.2 Å from the nearest part of the defect", "neighbours_in_r²SCAN": "3 Ga at 1.96 to 1.98 Å and 1 Sn at 2.17 Å", "Bader_charge_in_r²SCAN_e": -1.59, "against": "the line of N in the perfect crystal", "shift_eV": {"r²SCAN": 0.11, "HSE06": 0.14, "PBEsol": 0.1}, "agreement_between_methods": "The three methods don't settle the sign, as at least one is within 0.1 eV of zero. They span 0.04 eV, or 34% of their mean size.", "parts_in_r²SCAN_eV": {"initial_state": 0.34, "screening": -0.23}, "alignment_and_images_included_in_r²SCAN_eV": 0.06, "reference_sites_in_r²SCAN": [{"neighbours": "4 Ga at 1.95 Å", "Bader_charge_e": -1.61}]}, {"line": "Ga 2p", "atom": "Ga2", "which": "the Ga whose bonds the defect changes most, or one of several such, which is on or near a site of its own, 1.8 Å from the nearest part of the defect", "neighbours_in_r²SCAN": "3 N at 1.95 to 2.07 Å", "Bader_charge_in_r²SCAN_e": 1.08, "against": "the line of Ga in the perfect crystal", "shift_eV": {"r²SCAN": -0.4, "HSE06": -0.4, "PBEsol": -0.38}, "agreement_between_methods": "The three methods agree on the sign. They span 0.02 eV, or 5% of their mean size.", "parts_in_r²SCAN_eV": {"initial_state": 0.11, "screening": -0.51}, "alignment_and_images_included_in_r²SCAN_eV": 0.06, "reference_sites_in_r²SCAN": [{"neighbours": "4 N at 1.95 Å", "Bader_charge_e": 1.61}]}], "structure_in_r²SCAN": {"shape": "One Sn lies 0.36 Å from a 4-fold site of Ga, with 3 N at 2.11 to 2.17 Å. A 4-fold site of N is empty, 1.68 Å from the Sn.", "largest_force_eV_per_Å": 0.02, "triplet_above_the_closed_shell_at_this_structure_and_k_point_eV": 1.07, "nearest_and_most_shifted_atoms": {"columns": "atom, x, y and z (Å from the defect's middle), Bader charge (e), and initial-state shift (eV; Ga 2p, N 1s and Sn 3d) from its own site in the perfect crystal, or for one of the defect's own atoms from its reference", "rows": ["Sn1 -0.616 -0.473 0.323 +1.23 -0.88", "Ga2 0.623 2.279 0.070 +1.08 +0.11", "Ga3 0.627 0.694 -2.194 +1.08 +0.12", "Ga4 2.134 -0.582 0.411 +1.30 +0.38", "N5 -0.993 -2.434 -0.367 -1.61 -0.04", "N6 -0.993 -0.454 2.408 -1.61 -0.01", "N7 -2.475 0.459 -0.300 -1.59 +0.34", "N8 0.616 2.257 2.143 -1.59 +0.19", "Ga9 0.638 0.477 2.954 +1.60 +0.06", "Ga10 0.630 -3.277 0.309 +1.61 +0.04", "N11 3.687 0.438 -0.292 -1.59 +0.26", "N12 -0.922 -0.409 -2.860 -1.60 +0.16", "N13 2.151 -0.402 -2.870 -1.59 +0.11", "Ga14 -0.968 -2.293 -2.309 +1.61 +0.04", "Ga15 -0.980 -2.319 2.942 +1.61 +0.05", "N16 -1.002 3.283 -0.357 -1.61 -0.12", "N17 0.616 2.453 -3.026 -1.61 -0.26", "Ga18 -4.111 -0.455 0.328 +1.61 +0.13", "Ga19 0.609 2.357 -4.935 +1.62 -0.12"]}, "references": {"Sn_Ga(+1)": "One Sn lies on a 4-fold site of Ga, with 4 N at 2.04 to 2.05 Å."}, "primitive_cell_Å": ["3.1839 0.0000 0.0000", "-1.5920 2.7574 0.0000", "0.0000 0.0000 5.1846"], "supercell_matrix": [[3, -1, 1], [-2, -3, 2], [1, -2, -2]], "nearest_image_Å": 12.6}, "run_times": ["r²SCAN relaxation in VASP, with core levels and a triplet's single point, 2 runs (155 to 156 atoms): 864 to 1,589 s each on 16 vCPUs (AMD EPYC).", "r²SCAN relaxation of the perfect cell in VASP, with core levels (156 atoms): 701 s on 16 vCPUs (AMD EPYC).", "r²SCAN single point in VASP, and its Bader charges in critic2, 3 runs (155 to 156 atoms): 416 to 690 s each on 16 vCPUs (AMD EPYC).", "r²SCAN single points without a core hole and with each, in VASP, from a semilocal warm-up, 4 runs (155 to 156 atoms): 970 to 2,239 s each on 16 vCPUs (AMD EPYC).", "HSE06 single point without a core hole, in VASP, from a semilocal warm-up, 3 runs (155 to 156 atoms): 2,474 to 3,015 s each on 16 vCPUs (AMD EPYC).", "HSE06 single point with a core hole, in VASP, from a semilocal warm-up, 6 runs (155 to 156 atoms): 1,786 to 4,305 s each on 16 vCPUs (AMD EPYC, Intel Xeon).", "PBEsol single points without a core hole and with each, in VASP, from a semilocal warm-up, 4 runs (155 to 156 atoms): 486 to 1,337 s each on 16 vCPUs (AMD EPYC).", "PBEsol single point without a core hole, in VASP, from a semilocal warm-up (156 atoms): 181 s on 16 vCPUs (Intel Xeon)."]}